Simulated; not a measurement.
{"formula": "SrCuHg2F8", "space_group": "P-1", "property": "magnetic ground state among collinear orders", "method": {"name": "r²SCAN", "program": "dft", "known_error": "On insulators without a U in our tests, it told rightly whether a magnet has a net moment or is an antiferromagnet in 124 of 135, missed measured ordered moments by 0.4 μB on average, and gave an order to 9 of 22 that really have none. Its competing phases and elements may have used any of our builds. Put on one zero, their energies agreed within 0.13 meV per atom in nine of ten, but about one magnetic run in fifty ended in another state."}, "notes": ["The moments are spins alone, and a site's is that within a sphere whose radius is about 0.4 of its atom's shortest bond.", "A label such as F2 counts that element's sites, in the structure's order.", "The values with spin–orbit coupling rest on a further run, with no atom moved and the spins started along c. All the others leave it out."], "caution": "Some of these results are doubtful; see the notes after them.", "values": {"magnetic_order": "ferromagnetic", "kind_of_order_is_decided_in_this_method": false, "net_moment_μB_per_formula_unit": 1.0, "magnetisation_T": 0.068, "site_moments_μB": {"Cu": 0.75, "F2": 0.06, "F3": 0.06}, "with_spin_orbit": {"sizes_of_spin_moments_μB": {"Cu": 0.75}, "net_spin_moment_μB_per_formula_unit": 1.0}, "without_it_on_the_same_k_points": {"sizes_of_spin_moments_μB": {"Cu": 0.75}, "net_spin_moment_μB_per_formula_unit": 1.0}, "list_of_orders": [{"order": "spins opposed in none of the Cu–Cu pairs at 4.00 Å, all at 5.52 Å and all at 7.84 Å", "energy_meV_per_magnetic_atom": -0.3}, {"order": "spins opposed in none of the Cu–Cu pairs at 4.00 Å, all at 5.52 Å and none at 7.84 Å", "energy_meV_per_magnetic_atom": -0.3}, {"order": "spins opposed in none of the Cu–Cu pairs at 4.00 Å, none at 5.52 Å and all at 7.84 Å", "energy_meV_per_magnetic_atom": 0.0}, {"order": "parallel spins", "energy_meV_per_magnetic_atom": 0}, {"order": "spins opposed in all of the Cu–Cu pairs at 4.00 Å, none at 5.52 Å and all at 7.84 Å", "energy_meV_per_magnetic_atom": 0.5}]}, "structure": {"cell": {"a": 4.005, "b": 5.517, "c": 7.842, "alpha": 85.04, "beta": 88.68, "gamma": 86.21}, "sites": [["Sr", "1a", 0, 0, 0], ["Cu", "1b", 0, 0, 0.5], ["Hg", "2i", 0.4775, 0.4747, 0.2614], ["F", "2i", 0.0457, 0.331, 0.7625], ["F", "2i", 0.0723, 0.162, 0.2845], ["F", "2i", 0.3847, 0.7695, 0.4825], ["F", "2i", 0.5037, 0.7448, 0.9803]], "relaxed_in": "r²SCAN", "starting_structure": "a calculated one from the Alexandria database"}, "ground_state": {"method": "r²SCAN", "program": "dft", "energy_above_hull_meV_per_atom": 40}, "notes_on_the_results": {"notes": ["By their coarse meshes of k-points, the list's energies can be several meV off.", "The lowest orders that were compared lie within 1 meV per magnetic atom of each other, so in this method the crystal would order only below about 10 K, if at all, unless other pairs of spins couple more strongly.", "The magnetic order is undecided, since the lowest states are too close to rank with confidence. One of them has opposed spins and no net moment, and the values are for another.", "No state is clearly lower than this one, of those found from nine collinear starts. The list's distances and energies, per Cu, are from rougher runs with fewer k-points, on the structure relaxed from parallel spins. With the full k-points, and relaxed only where that promised a gain, the best other state lies 0.3 meV per Cu lower. That is so slight that parallel spins are shown by convention. The gap depends on the order: in r²SCAN and on the same k-points, another state, with opposed spins and no net moment, has a gap that is 0.07 eV wider. The list leaves out further states, from +0.5 up.", "Without a U, the gap in r²SCAN of a compound with moments on an open d shell can be several times too narrow."]}}